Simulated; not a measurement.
{"formula": "NaLi2CuF6", "space_group": "R3", "property": "band gap", "method": {"name": "HSE06, without phonons or spin–orbit coupling", "program": "dft", "known_error": "In our tests on 44 magnetic insulators of 3d metals, HSE06 missed the measured gap, mostly an edge of absorption, by 0.7 eV on average, and was usually too wide."}, "notes": ["The least direct gap is taken within one spin.", "HSE06's band edges were sought on its k-mesh, at points where the ground state's bands lie at or near their edges, and where its own levels pointed to a narrower gap. So a place that symmetry doesn't fix is usually taken from those bands, and is only rough.", "Excitations within a partly filled d shell can absorb light far below this gap.", "Coordinates of k are in the reciprocal axes of the conventional cell.", "The remaining notes are on the crystal's structure and ground state.", "r²SCAN can choose the wrong magnetic order, or give one to a crystal that really has none."], "values": {"band_gap_eV": 4.23, "gap_type": "between opposite spins", "valence_top_at": "near k = (0, 0, 0.71)", "conduction_bottom_at": "near k = (0.21, 0.29, 0.95)", "least_direct_gap_eV": 4.44, "least_direct_gap_at": "zone-boundary point k = (0, 0.5, 1)"}, "structure": {"cell": {"a": 5.096, "c": 14.07}, "sites": [["Na", "3a", 0, 0, 0], ["Li", "3a", 0, 0, 0.2031], ["Li", "3a", 0, 0, 0.7177], ["Cu", "3a", 0, 0, 0.5138], ["F", "9b", 0.0182, 0.3464, 0.1097], ["F", "9b", 0.0628, 0.7015, 0.2641]], "relaxed_in": "r²SCAN", "starting_structure": "a calculated one from the Alexandria database"}, "ground_state": {"method": "r²SCAN", "program": "dft", "energy_above_hull_meV_per_atom": 13, "band_gap_eV": 2.21, "magnetic_order": "ferromagnetic"}, "notes_on_the_results": {"notes": ["The valence top is in the majority spin, and the conduction bottom in the other."]}, "run_times": {"this_property": ["HSE06 single point with band energies (10 atoms, 4×4×4 k-mesh, bands at 4 k-points, spin-polarised): 25 s on 16 vCPUs (Intel Xeon)."]}}